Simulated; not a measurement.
{"formula": "C36H34N2", "space_group": "P-1", "property": "effective masses", "method": {"name": "r²SCAN+rVV10 without spin–orbit coupling or phonons, as the bare bands' conductivity masses, averaged over each edge's carriers at 300 K", "program": "The DFT code and BoltzTraP2 26.3.1", "known_error": "We have no test on crystals of molecules or on bands as narrow as its electrons', whose masses depend strongly on the functional, and whose real carriers often hop as small polarons."}, "notes": ["A carrier's mass is the harmonic mean over directions.", "The distance to the next band is the least at one k-point, among the states within 0.1 eV of the edge.", "A density-of-states mass gives the effective density of states at 300 K, and can lie under the conductivity mass where a band isn't parabolic.", "Values are capped at 50 mₑ. A heavier mass is only rough, and the interpolation's noise can make it far too light.", "Coordinates of k are in the reciprocal axes of the conventional cell.", "The remaining notes are on the crystal's structure and ground state.", "In a crystal of molecules, the gap in r²SCAN+rVV10 was typically 35 to 45% narrower than by G₀W₀ in our tests."], "values": {"electron_mass_mₑ": 17, "electron_masses_by_direction_mₑ": {"at 14° from [011]": 11, "at 7° from [11−1]": 13, "at 12° from the normal to the bc plane": "over 50"}, "electron_density_of_states_mass_mₑ": 10, "effective_density_of_conduction_states_at_300_K_per_cm3": 8.1e+20, "conduction_bottom_at": "near k = (−0.19, 0.03, 0.49)", "distance_to_the_next_conduction_band_eV": 0.33, "hole_mass_mₑ": 2.7, "hole_masses_by_direction_mₑ": {"at 4° from a": 0.99, "at 19° from c": 12, "normal to the ac plane": "over 50"}, "hole_density_of_states_mass_mₑ": 4.4, "effective_density_of_valence_states_at_300_K_per_cm3": 2.3e+20, "valence_top_at": "Γ", "distance_to_the_next_valence_band_eV": 0.72}, "structure": {"cell": {"a": 6, "b": 11.387, "c": 11.652, "alpha": 119.7, "beta": 105.06, "gamma": 93.46}, "sites": [["C", "2i", 0.0127, 0.1545, 0.2501], ["C", "2i", 0.0215, 0.8399, 0.5457], ["C", "2i", 0.0955, 0.8083, 0.6487], ["C", "2i", 0.1666, 0.0947, 0.4575], ["C", "2i", 0.1994, 0.0857, 0.2501], ["C", "2i", 0.2218, 0.7544, 0.1078], ["C", "2i", 0.2326, 0.6499, 0.1364], ["C", "2i", 0.2773, 0.0589, 0.3577], ["C", "2i", 0.3094, 0.049, 0.143], ["C", "2i", 0.3135, 0.5365, 0.7663], ["C", "2i", 0.3358, 0.1215, 0.078], ["C", "2i", 0.3466, 0.3044, 0.8054], ["C", "2i", 0.3538, 0.1975, 0.831], ["C", "2i", 0.373, 0.5458, 0.3413], ["C", "2i", 0.4303, 0.8324, 0.126], ["C", "2i", 0.4494, 0.505, 0.2129], ["C", "2i", 0.448, 0.6185, 0.1808], ["C", "2i", 0.4719, 0.055, 0.9931], ["H", "2i", 0.0516, 0.8247, 0.8325], ["H", "2i", 0.1098, 0.8136, 0.4685], ["H", "2i", 0.0535, 0.7761, 0.0711], ["H", "2i", 0.0695, 0.589, 0.1212], ["H", "2i", 0.1763, 0.3244, 0.7697], ["H", "2i", 0.1802, 0.4525, 0.6696], ["H", "2i", 0.192, 0.1337, 0.8134], ["H", "2i", 0.2422, 0.7576, 0.6523], ["H", "2i", 0.2016, 0.574, 0.3289], ["H", "2i", 0.2286, 0.0726, 0.5391], ["H", "2i", 0.2703, 0.2133, 0.0976], ["H", "2i", 0.25, 0.5628, 0.854], ["H", "2i", 0.3159, 0.4144, 0.1215], ["H", "2i", 0.3587, 0.4595, 0.3579], ["H", "2i", 0.3304, 0.627, 0.7567], ["H", "2i", 0.4267, 0.0109, 0.3639], ["H", "2i", 0.5038, 0.6346, 0.4352], ["N", "2i", 0.4268, 0.94, 0.0982]], "relaxed_in": "r²SCAN+rVV10", "starting_structure": "a measured one from the Crystallography Open Database"}, "ground_state": {"method": "r²SCAN+rVV10", "program": "dft", "energy_above_hull_meV_per_atom": 148, "magnetic_order": "none"}, "notes_on_the_results": {"notes": ["Electrons, whose edge lies at a point near k = (−0.19, 0.03, 0.49): 11.1 mₑ at 14° from [011], 13.0 at 7° from [11−1] and 100 at 12° from the normal to the bc plane, with a harmonic mean of 17.0. Their density-of-states mass, with all bands and valleys, is 10.1 mₑ. At the edge's own wavevector, the next band lies 0.48 eV higher. Among the states within 0.1 eV of the edge, that vertical distance falls to about 0.33 eV.", "Holes, whose edge lies at Γ: 0.99 mₑ at 4° from a, 11.7 at 19° from c and 2000 normal to the ac plane, with a harmonic mean of 2.74. Their density-of-states mass, with all bands and valleys, is 4.41 mₑ. At the edge's own wavevector, the next band lies 0.81 eV lower. Among the states within 0.1 eV of the edge, that vertical distance falls to about 0.72 eV.", "The remaining notes are on the crystal's structure and ground state.", "Its volume ends 8% smaller than in the measured structure from which it began. The calculation leaves out thermal and zero-point expansion."]}, "run_times": {"this_property": ["r²SCAN+rVV10 single point with band energies, 6 runs (72 atoms, 16 k-points): from 15 s (bands at 50 k-points) to 67 s (bands at 320 k-points) on 16 vCPUs, summing to 4.0 min.", "BoltzTraP2, band interpolation and Boltzmann transport (72 atoms, 4 bands, 418 irreducible k-points): 4 s on 4 vCPUs (AMD EPYC).", "Together these used 65 vCPU-minutes."]}}